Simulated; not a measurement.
{"formula": "TeO3", "space_group": "Pnna", "property": "surface energy and band edges", "of": {"face": "(0 1 0)", "termination": "half a plane of O, with O at 0.18 Å and Te at 1.20 Å beneath it as cut"}, "method": {"name": "r²SCAN on a slab, with HSE06 for the band edges that are marked so", "program": "dft", "known_error": "In our tests on ten faces, ionisation energies were on average 0.4 eV off in HSE06 and 0.8 in r²SCAN, and up to 1.1 and 1.7 too low (MgO), and seven faces' affinities 0.3 and 0.4 eV off on average, and up to 0.9 and 1.2; the surface energy is untested."}, "notes": ["The band edges are the crystal's own, and leave out the face's states in the gap.", "The cut leaves half of one plane on each side, and a face that ends in a whole plane can have very different values.", "The cut breaks 4.7 Te–O (1.92 Å) bonds per nm², for the two new faces together.", "The slab is bare and stoichiometric. A learned potential (PET-OMat) chose its cut and starting positions, from which r²SCAN relaxed it, with its middle held. A reconstruction may have been missed.", "The values leave out spin–orbit coupling.", "The remaining notes are on the crystal's structure and ground state.", "The gap in r²SCAN is typically 20 to 30% too narrow, by our tests."], "caution": "Some of these results are doubtful; see the notes after them.", "values": {"surface_energy_J_per_m2": 0.91, "ionisation_energy_eV": 9.6, "electron_affinity_eV": 7.4, "ionisation_energy_hse06_eV": 10.55, "electron_affinity_hse06_eV": 7.24, "gap_at_face_eV": 1.24, "filled_surface_states_above_valence_top_eV": 0.96, "tensile_surface_stress_averaged_over_directions_N_per_m": -0.7, "outer_atoms_move_out_from_slab_middle_A": {"O": 0.04}}, "structure": {"cell": {"a": 5.141, "b": 4.819, "c": 8.363}, "sites": [["Te", "4c", 0.25, 0, 0.0925], ["O", "4d", 0.1136, 0.25, 0.25], ["O", "8e", 0.065, 0.2133, 0.9266]], "relaxed_in": "r²SCAN", "starting_structure": "a calculated one from the Alexandria database", "slab": {"atoms": 80, "thickness_A": 24.1, "surface_cell": {"a": 5.14, "b": 8.36, "gamma": 90.0}}}, "ground_state": {"method": "r²SCAN", "program": "dft", "energy_above_hull_meV_per_atom": 42, "magnetic_order": "none"}, "notes_on_the_results": {"notes": ["Another cut of this face, which the learned potential puts about as low or lower, wasn't calculated to the end or failed a check.", "The remaining notes are on the crystal's structure and ground state.", "The crystal lies 42 meV per atom above another structure of this formula, a measured one (COD 7035629) in space group R-3c."]}, "run_times": {"this_property": ["The learned potential PET-OMat, first guess at the structure, which DFT may not use (16 atoms): 10 s on 4 vCPUs (AMD EPYC).", "The learned potential PET-OMat, screening and relaxations of candidate slabs, 3 runs (at most 128 atoms): from 84 s (1 face) to 10 min (13 faces) on 16 vCPUs (Intel Xeon), summing to 14 min.", "r²SCAN single point, 9 runs: from 12 s (32 atoms, 20 k-points, cell with vacuum) to 12 min (80 atoms, 77 k-points, cell with vacuum) on 16 vCPUs, summing to 15 min.", "r²SCAN single point, 6 runs: from 12 s (16 atoms, 60 k-points) to 57 s (48 atoms, 6 k-points, cell with vacuum) on 4 vCPUs (Intel Xeon), summing to 2.9 min.", "r²SCAN relaxation in a fixed cell, 6 runs (cell with vacuum): from 13 s (64 atoms, 8 k-points, 4 steps) to 56 s (48 atoms, 16 k-points, 8 steps) on 16 vCPUs, summing to 3.0 min.", "r²SCAN single point with band energies, 3 runs (cell with vacuum): from 40 s (64 atoms, 15 k-points, bands at 29 k-points) to 2.8 min (80 atoms, 12 k-points, bands at 29 k-points) on 16 vCPUs, summing to 4.7 min.", "r²SCAN single point with band energies, 2 runs (16 atoms, bands at 1 k-point): 14 s (54 k-points) and 15 s (75 k-points) on 4 vCPUs (Intel Xeon).", "HSE06 single point, 4 runs: from 10 s (16 atoms, 75 k-points) to 81 s (48 atoms, 6 k-points, cell with vacuum) on 16 vCPUs, summing to 2.9 min.", "Together these used 11 vCPU-hours.", "These runs were for 4 cuts of its faces together."]}}